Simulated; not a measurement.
{"formula": "C24H30Cl2N6Pd", "space_group": "P-1", "property": "effective masses", "method": {"name": "r²SCAN+rVV10 without spin–orbit coupling or phonons, as the bare bands' conductivity masses, averaged over each edge's carriers at 300 K", "program": "The DFT code and BoltzTraP2 26.3.1"}, "notes": ["A carrier's mass is the harmonic mean over directions.", "The distance to the next band is the least at one k-point, among the states within 0.1 eV of the edge.", "A density-of-states mass gives the effective density of states at 300 K, and can lie under the conductivity mass where a band isn't parabolic.", "Values are capped at 50 mₑ. A heavier mass is only rough, and the interpolation's noise can make it far too light.", "Coordinates of k are in the reciprocal axes of the conventional cell.", "The remaining notes are on the crystal's structure and ground state.", "In a crystal of molecules, the gap in r²SCAN+rVV10 was typically 35 to 45% narrower than by G₀W₀ in our tests."], "caution": "The crystal's structure or ground state is in some doubt; see the notes after the results.", "structure": {"cell": {"a": 7.148, "b": 8.291, "c": 10.645, "alpha": 81.33, "beta": 76.77, "gamma": 88.98}, "sites": [["N", "2i", 0.2251, 0.7247, 0.1105], ["N", "2i", 0.373, 0.268, 0.5253], ["N", "2i", 0.4028, 0.8568, 0.9365], ["H", "2i", 0.0411, 0.5287, 0.8674], ["H", "2i", -0.0284, 0.5397, 0.4042], ["H", "2i", 0.0086, 0.2154, 0.7545], ["H", "2i", 0.1187, 0.3332, 0.9288], ["H", "2i", 0.1625, 0.0881, 0.5959], ["H", "2i", 0.1562, 0.4443, 0.3025], ["H", "2i", 0.2276, 0.4272, 0.7685], ["H", "2i", 0.2094, 0.619, 0.3677], ["H", "2i", 0.2383, 0.9498, 0.4011], ["H", "2i", 0.3057, 0.6983, 0.7639], ["H", "2i", 0.3372, 0.2778, 0.0655], ["H", "2i", 0.3541, 0.0549, 0.8065], ["H", "2i", 0.405, 0.5681, 0.5653], ["H", "2i", 0.4056, 0.9612, 0.1742], ["H", "2i", 0.4336, 0.5481, 0.1585], ["Pd", "1a", 0, 0, 0], ["C", "2i", 0.0524, 0.6718, 0.2138], ["C", "2i", 0.0925, 0.4101, 0.8421], ["C", "2i", 0.103, 0.5623, 0.3281], ["C", "2i", 0.2242, 0.8519, 0.0147], ["C", "2i", 0.2786, 0.1351, 0.5137], ["C", "2i", 0.3223, 0.0559, 0.4049], ["C", "2i", 0.402, 0.6511, 0.0926], ["C", "2i", 0.4268, 0.7473, 0.6872], ["C", "2i", 0.4707, 0.9702, 0.8165], ["C", "2i", 0.4735, 0.1151, 0.3014], ["C", "2i", 0.4818, 0.676, 0.5748], ["C", "2i", 0.4855, 0.2655, 0.0171], ["Cl", "2i", 0.0306, 0.1093, 0.1835]], "relaxed_in": "r²SCAN+rVV10", "starting_structure": "a measured one from the Crystallography Open Database"}, "values": {"electron_mass_mₑ": "over 50", "electron_masses_by_direction_mₑ": {"at 5° from a": 26, "at 18° from the normal to the ab plane": "over 50", "at 8° from the normal to the ac plane": "over 50"}, "electron_density_of_states_mass_mₑ": 16, "effective_density_of_conduction_states_at_300_K_per_cm3": 1.6e+21, "conduction_bottom_at": "zone-boundary point k = (0.5, 0, 0.5)", "distance_to_the_next_conduction_band_eV": 0.36, "hole_mass_mₑ": 18, "hole_masses_by_direction_mₑ": {"at 2° from [1−10]": 6.9, "at 7° from [110]": "over 50", "normal to the ab plane": "over 50"}, "hole_density_of_states_mass_mₑ": 16, "effective_density_of_valence_states_at_300_K_per_cm3": 1.5e+21, "valence_top_at": "zone-boundary point k = (0, 0.5, 0)", "distance_to_the_next_valence_band_eV": 0.0}, "ground_state": {"method": "r²SCAN+rVV10", "program": "dft", "energy_above_hull_meV_per_atom": 188, "magnetic_order": "none"}, "notes_on_the_results": {"notes": ["Electrons, whose edge lies at the zone-boundary point k = (0.5, 0, 0.5): 25.6 mₑ at 5° from a, 86 at 18° from the normal to the ab plane and 380 at 8° from the normal to the ac plane, with a harmonic mean of 56. Their density-of-states mass, with all bands and valleys, is 15.7 mₑ. At the edge's own wavevector, the next band lies 0.48 eV higher. Among the states within 0.1 eV of the edge, that vertical distance falls to about 0.36 eV.", "Holes, whose edge lies at the zone-boundary point k = (0, 0.5, 0): 6.88 mₑ at 2° from [1−10], 52 at 7° from [110] and 690 normal to the ab plane, with a harmonic mean of 18.1. Their density-of-states mass, with all bands and valleys, is 15.5 mₑ. At the edge's own wavevector, the next band lies 0.02 eV lower. Among the states within 0.1 eV of the edge, that vertical distance falls to zero.", "The remaining notes are on the crystal's structure and ground state.", "The crystal's relaxation moved far from the starting structure."], "on_the_method": {"known_error": "We have no test on crystals of molecules or on bands as narrow as its electrons' and holes', whose masses depend strongly on the functional, and whose real carriers often hop as small polarons."}}, "run_times": {"this_property": ["r²SCAN+rVV10 single point with band energies, 6 runs (63 atoms, 18 k-points): from 11 s (bands at 50 k-points) to 75 s (bands at 320 k-points) on 16 vCPUs, summing to 3.6 min.", "BoltzTraP2, band interpolation and Boltzmann transport (63 atoms, 7 bands, 593 irreducible k-points): 4 s on 4 vCPUs (AMD EPYC).", "Together these used 58 vCPU-minutes."]}}